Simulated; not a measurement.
{"title": "On bare wurtzite ZnO(10-10), POCl₃ hands one Cl to one Zn atom, while the rest of it bonds to an O atom", "sort": "barrier of a ligand's transfer to an oxide", "process": "A model of a step in thermal atomic layer etching. Materials and reagents are varied systematically, so this pair needn't be a known or workable etch.", "equation": "O* + POCl₃ → O–POCl₂* + Cl*", "notation": "A star marks what is bound to the surface. Each gas is the one written molecule, though some would condense or form dimers, as those of Al and Ga do strongly.", "surface": "bare wurtzite ZnO(10-10). The reacting atom is one of the top Zn atoms, chosen for its low coordination. It starts with 3 O as neighbours. Only paths that hand the ligand to that atom were searched.", "series": [{"series": "On oxides, POCl₃ hands one Cl to a metal atom, while the rest of it bonds to an O atom", "what_changes": "the surface", "here": "bare wurtzite ZnO(10-10)"}, {"series": "On bare wurtzite ZnO(10-10), a reagent hands one Cl to one Zn atom, while the rest of it bonds to an O atom", "what_changes": "the reagent", "here": "POCl₃"}], "method": {"slab": "The slab was cut from the bulk crystal, with 4 bilayers, of which the lowest 2 are held. Its back is bare and relaxed. For this record DFT relaxed all but the 64 held atoms of the slab's 128 (Zn₆₄O₆₄), in a periodic cell of 12.23 by 12.23 Å at 116° (1.34 nm²) that is 27.5 Å high.", "dft": "Plane-wave PAW DFT, with a cutoff of 540 eV (around which the plane waves fade out), the Γ point alone, Gaussian smearing of 0.02 eV and a dipole correction. Each gas is one molecule in a box, at the same cutoff. Structures were converged on r²SCAN+rVV10's own forces, to 0.03 eV/Å unless a doubt says otherwise, by our optimiser, in which a learned potential only chooses the next point. Each energy is then a single point with a search for lower electronic states, magnetic ones included. The values in HSE06-D3(BJ), rev-vdW-DF2, RPBE and ωB97M-V are such single points on r²SCAN+rVV10's structures, and not those methods' own minima or saddles. RPBE has no dispersion term, so can put a state that dispersion binds, as it does a large adsorbed molecule, far too high. The values on a finer k-mesh are single points on the same structures.", "search": "Paths were searched with the potential PET-MAD (PET-MAD-S 1.6, learned from r²SCAN without spin), with D3(BJ) added. From 24 choices of reacting atoms it relaxed 201 poses with the bonds half made, tried to climb from 24 of them to saddles, and drove the bonds from 20 other starts, and found 18 paths, repeats included. The choices were of these sorts: P goes to a bridging O of the same Zn atom; P goes to a bridging O that isn't bonded to that Zn atom. 2 of the lowest paths were then tried in DFT. The record gives one that runs downhill from the gas if there is one, and otherwise the lowest, preferring those without side reactions. Each saddle has a negative curvature in DFT, and was followed down on both sides. A lower path, or another reaction altogether, may exist. Any barrier between the gas and the path's start wasn't searched for in DFT.", "zero_point_terms": "They are harmonic, from the vibrations of 11 atoms at and around the reacting bonds, with all the others held.", "warnings": "The optimiser's points go through the program's interface for dynamics, which can warn of a trajectory's energy whenever the search jumps to an unrelated structure. A real change of electronic state at a given structure shows against its single point, and is then listed as a doubt."}, "known_errors": ["This sort of step hasn't been checked against measurements on surfaces.", "A search with twice the effort and another seed led DFT to a highest saddle or a product over 0.1 eV lower in 8 of 28 repeated cases (by up to 1.19 eV), and to another sort of outcome in 3. On bare oxides alone, it found a lower one in 4 of 7. A finer k-mesh changed 14 cases' energies by 0.003 eV on average (0.4% of their mean size), and by at most 0.01.", "Molecules and crystals passed our check of the changes between like cases, against measured or tabulated enthalpies, which include the vibrations that these energies lack. r²SCAN+rVV10's mean errors, with their shares of the enthalpies' mean size, were 0.17 eV (5%) for 19 sublimations of halides, 0.10 eV (9%) for 13 gaseous dimers and adducts, 0.31 eV (33%) for 9 gas reactions that each exchange two to four F for Cl (half of it from InF₃ alone) and 0.33 eV (35%) for 4 reactions that form gaseous acetylacetonates. In the first two groups its values mostly lie above the enthalpies. On r²SCAN+rVV10's structures the four shares were 4, 8, 50 and 52% in HSE06-D3(BJ); 11, 10, 39 and 46% in rev-vdW-DF2; 43, 42, 41 and 53% in RPBE; 4, 5, 35 and 24% in ωB97M-V.", "Energies are electronic ones, extrapolated to no smearing, with no zero-point, thermal or entropy terms and no spin–orbit coupling. They hold for this slab and coverage, and the slab's size wasn't varied for this case.", "Products in which the halogen has also taken the site of one of the surface's O weren't sought, so the series leave out the few that turned up. "], "reacting_bonds": {"site_and_mechanism": "P goes to a bridging O of the same Zn atom", "bonds_to_form": ["Cl133–Zn115", "P129–O123"], "bonds_to_break": ["P129–Cl133"], "bonds_free_to_break_or_stay": ["O123–Zn115"]}, "outcome": "One saddle was found on the path.", "values": [{"quantity": "barrier", "definition": "The energy of the saddle less that of the path's start.", "eV": {"r²SCAN+rVV10": 0.21, "HSE06-D3(BJ)": 0.2, "rev-vdW-DF2": 0.2, "RPBE": 0.44, "ωB97M-V": 0.19, "r²SCAN+rVV10 on a finer k-mesh": 0.22}, "agreement": "The slab's 4 methods with dispersion span 0.02 eV, or 10% of r²SCAN+rVV10's value.", "zero_point_term_to_add_eV": {"r²SCAN+rVV10": -0.01}}, {"quantity": "saddle's energy from the gas", "definition": "The energy of the saddle less that of the reactants apart. It's negative where the saddle lies below the gas's level.", "eV": {"r²SCAN+rVV10": -0.89, "HSE06-D3(BJ)": -0.94, "rev-vdW-DF2": -0.67, "RPBE": 0.39, "ωB97M-V": -0.93, "r²SCAN+rVV10 on a finer k-mesh": -0.87}, "agreement": "The slab's 4 methods with dispersion agree on the sign, and span 0.27 eV, or 30% of r²SCAN+rVV10's value. RPBE, without dispersion, has the opposite sign to r²SCAN+rVV10.", "zero_point_term_to_add_eV": {"r²SCAN+rVV10": 0.01}}, {"quantity": "reverse barrier", "definition": "The energy of the saddle less that of the path's end.", "eV": {"r²SCAN+rVV10": 2.6, "HSE06-D3(BJ)": 2.73, "rev-vdW-DF2": 2.35, "RPBE": 2.4, "ωB97M-V": 2.79, "r²SCAN+rVV10 on a finer k-mesh": 2.6}, "agreement": "The slab's 4 methods with dispersion span 0.44 eV, or 17% of r²SCAN+rVV10's value.", "zero_point_term_to_add_eV": {"r²SCAN+rVV10": -0.03}}, {"quantity": "adsorption energy", "definition": "The energy of the path's start less that of the reactants apart. It's negative where the gas binds, before it reacts. Only places near the reacting sites were searched.", "eV": {"r²SCAN+rVV10": -1.09, "HSE06-D3(BJ)": -1.15, "rev-vdW-DF2": -0.87, "RPBE": -0.06, "ωB97M-V": -1.13, "r²SCAN+rVV10 on a finer k-mesh": -1.09}, "agreement": "The slab's 4 methods with dispersion agree on the sign, and span 0.28 eV, or 26% of r²SCAN+rVV10's value. RPBE, without dispersion, has the same sign as r²SCAN+rVV10.", "zero_point_term_to_add_eV": {"r²SCAN+rVV10": 0.02}}, {"quantity": "reaction energy", "definition": "The energy of the path's end less that of the reactants apart. It's negative where the step releases energy. The product is the minimum in which this path ends, and may not be the lowest.", "eV": {"r²SCAN+rVV10": -3.49, "HSE06-D3(BJ)": -3.67, "rev-vdW-DF2": -3.02, "RPBE": -2.02, "ωB97M-V": -3.72, "r²SCAN+rVV10 on a finer k-mesh": -3.47}, "agreement": "The slab's 4 methods with dispersion agree on the sign, and span 0.70 eV, or 20% of r²SCAN+rVV10's value. RPBE, without dispersion, has the same sign as r²SCAN+rVV10.", "zero_point_term_to_add_eV": {"r²SCAN+rVV10": 0.04}}], "rate_constants": {"about": "log₁₀ of rates in s⁻¹ over one saddle at one site, by harmonic transition-state theory. Each takes its method's energies, and r²SCAN+rVV10's quantum vibrations of the atoms that the zero-point terms cover, with those under 50 cm⁻¹ raised to that. The spread is that of the methods with dispersion. It isn't the whole error, since tunnelling, other paths, anharmonic motion and the other atoms' entropy are left out. None is given where a barrier is too low for the theory, or from a molecule that the method binds by under 3kT. They haven't been checked against measurements, and aren't rates of growth or etching.", "tables": [{"of": "From the path's start over the saddle. The molecule can desorb instead, so this doesn't rank gases by how readily they react.", "rates": [{"celsius": 150, "log10_per_second": {"r²SCAN+rVV10": 9.6, "HSE06-D3(BJ)": 9.6, "rev-vdW-DF2": 9.6, "RPBE": null, "ωB97M-V": 9.7}, "spread_in_decades": 0.1}, {"celsius": 250, "log10_per_second": {"r²SCAN+rVV10": 10.0, "HSE06-D3(BJ)": 10.1, "rev-vdW-DF2": 10.1, "RPBE": null, "ωB97M-V": 10.2}, "spread_in_decades": 0.2}, {"celsius": 350, "log10_per_second": {"r²SCAN+rVV10": 10.3, "HSE06-D3(BJ)": 10.4, "rev-vdW-DF2": 10.4, "RPBE": null, "ωB97M-V": 10.4}, "spread_in_decades": 0.1}]}, {"of": "Backwards from the path's end over the saddle.", "rates": [{"celsius": 150, "log10_per_second": {"r²SCAN+rVV10": -18.2, "HSE06-D3(BJ)": -19.7, "rev-vdW-DF2": -15.2, "RPBE": -15.8, "ωB97M-V": -20.5}, "spread_in_decades": 5.3}, {"celsius": 250, "log10_per_second": {"r²SCAN+rVV10": -12.3, "HSE06-D3(BJ)": -13.5, "rev-vdW-DF2": -9.9, "RPBE": -10.4, "ωB97M-V": -14.1}, "spread_in_decades": 4.2}, {"celsius": 350, "log10_per_second": {"r²SCAN+rVV10": -8.3, "HSE06-D3(BJ)": -9.3, "rev-vdW-DF2": -6.3, "RPBE": -6.7, "ωB97M-V": -9.9}, "spread_in_decades": 3.6}]}]}, "notes": ["A separate search over sites and conformers found no product of this equation alone that lies more than 0.05 eV below this path's."], "states": {"about": "All of these are r²SCAN+rVV10's, unless a key names another method. An atom's number is its place in the cell, and a bonded neighbour is any atom within about 1.3 times the sum of the covalent radii, which at a saddle can be a mere contact. Energies count from the surface before the step, with any arriving gas far away. An imaginary wavenumber is from DFT's curvature along a direction that the optimiser's model gave, so its size is a lower limit. Stiff vibrations are the harmonic ones above 1300 cm⁻¹, of the atoms around the reacting bonds alone. A slab's gap and edges are those of the whole thin slab at its k-points, surface states and underside included, so they aren't the material's own. Where a molecule has no bound empty level, its LUMO is a state of its box. The dipole is the whole cell's, and is positive where its positive end is on top.", "in_order": [{"state": "the surface before the step", "is": "a minimum", "lengths_Å": {"O123–Zn115": 1.84}, "bonded_neighbours_Å": {"Zn115": "O123 1.84, O107 1.91, O110 1.91", "O123": "Zn115 1.84, Zn99 1.91, Zn102 1.91"}, "bader_charges_e": {"Zn115": 1.25, "O123": -1.24}, "gap_eV": {"r²SCAN+rVV10": 1.26, "HSE06-D3(BJ)": 2.55}, "band_edges_from_the_vacuum_eV": {"r²SCAN+rVV10": {"highest_filled": -5.9, "lowest_empty": -4.64}, "HSE06-D3(BJ)": {"highest_filled": -6.71, "lowest_empty": -4.16}}, "dipole_e_Å": -0.02}, {"state": "the arriving gas", "is": "a molecule of POCl₃", "lengths_Å": {"P129–Cl133": 2.0}, "stiff_vibrations_per_cm": [1323], "bonded_neighbours_Å": {"P129": "O130 1.45, Cl133 2.00, Cl132 2.00, Cl131 2.00", "Cl133": "P129 2.00"}, "bader_charges_e": {"P129": 3.2, "Cl133": -0.59}, "homo_lumo_gap_eV": {"r²SCAN+rVV10": 5.55, "HSE06-D3(BJ)": 6.64}}, {"state": "the path's start", "is": "a minimum", "energy_eV": -1.09, "lengths_Å": {"Cl133–Zn115": 4.0, "P129–O123": 3.16, "P129–Cl133": 1.98, "O123–Zn115": 1.84}, "bonded_neighbours_Å": {"Zn115": "O123 1.84, O110 1.91, O107 1.91", "O123": "Zn115 1.84, Zn99 1.92, Zn102 1.92", "P129": "O130 1.47, Cl131 1.98, Cl133 1.98, Cl132 2.00", "Cl133": "P129 1.98"}, "bader_charges_e": {"Zn115": 1.24, "O123": -1.25, "P129": 3.24, "Cl133": -0.58, "sum over the atoms from the gas": 0.02}, "gap_eV": {"r²SCAN+rVV10": 1.27, "HSE06-D3(BJ)": 2.56}, "dipole_e_Å": 0.54, "other_bonds_since_the_reactants": "Zn114–O130 formed"}, {"state": "the saddle", "is": "a saddle", "energy_eV": -0.89, "lengths_Å": {"Cl133–Zn115": 3.2, "P129–O123": 2.31, "P129–Cl133": 2.03, "O123–Zn115": 1.88}, "angles_deg": {"P129–Cl133–Zn115": 87, "O123–Zn115–Cl133": 60, "Cl133–P129–O123": 80, "Zn115–O123–P129": 123}, "imaginary_wavenumber_per_cm": 120, "bonded_neighbours_Å": {"Zn115": "O123 1.88, O110 1.90, O107 1.90", "O123": "Zn115 1.88, Zn99 1.98, Zn102 1.99", "P129": "O130 1.49, Cl131 1.99, Cl133 2.03, Cl132 2.06", "Cl133": "P129 2.03"}, "bader_charges_e": {"Zn115": 1.26, "O123": -1.23, "P129": 3.09, "Cl133": -0.56, "sum over the atoms from the gas": -0.08}, "gap_eV": {"r²SCAN+rVV10": 1.28, "HSE06-D3(BJ)": 2.57}, "dipole_e_Å": 0.05, "other_bonds_since_the_reactants": "Zn114–O130 formed"}, {"state": "the path's end", "is": "a minimum", "energy_eV": -3.49, "lengths_Å": {"Cl133–Zn115": 2.26, "P129–O123": 1.53, "P129–Cl133": 3.79, "O123–Zn115": 3.01}, "bonded_neighbours_Å": {"Zn115": "O107 1.94, O110 1.96, O128 2.17, Cl133 2.26", "O123": "P129 1.53, Zn102 2.13, Zn99 2.15", "P129": "O130 1.49, O123 1.53, Cl132 1.99, Cl131 1.99", "Cl133": "Zn115 2.26, Zn118 2.47"}, "bader_charges_e": {"Zn115": 1.28, "O123": -1.5, "P129": 3.48, "Cl133": -0.61, "sum over the atoms from the gas": 0.15}, "gap_eV": {"r²SCAN+rVV10": 1.3, "HSE06-D3(BJ)": 2.6}, "dipole_e_Å": -0.09, "other_bonds_since_the_reactants": "Zn114–O130, Zn115–O128 and Zn118–Cl133 formed"}]}, "structures": {"about": "Positions in Å of the reacting groups and the atoms that hold them, with the vacuum along +z. The minima and saddles are r²SCAN+rVV10's. The slab is periodic in its plane, so two bonded atoms may be printed a cell apart.", "the path's start": "Zn99 -1.01 8.23 14.48; Zn102 -2.71 5.48 14.49; O107 -3.78 9.93 14.34; O110 -5.48 7.20 14.34; Zn114 0.42 5.41 15.23; Zn115 -3.92 8.13 14.94; Zn118 -5.63 5.39 14.95; O123 -2.39 7.18 15.33; O128 -6.81 9.92 15.33; P129 -1.12 6.35 18.10; O130 -0.41 5.53 17.10; Cl131 -0.88 8.30 17.87; Cl132 -0.45 5.95 19.94; Cl133 -3.07 5.99 18.21", "the saddle": "Zn99 -1.01 8.25 14.48; Zn102 -2.71 5.48 14.47; O107 -3.77 9.91 14.37; O110 -5.45 7.19 14.37; Zn114 0.34 5.43 15.29; Zn115 -3.94 8.13 15.03; Zn118 -5.65 5.38 14.95; O123 -2.36 7.18 15.44; O128 -6.80 9.91 15.32; P129 -1.78 6.61 17.60; O130 -0.87 5.67 16.90; Cl131 -1.31 8.54 17.73; Cl132 -1.44 6.09 19.56; Cl133 -3.79 6.40 17.72", "the path's end": "Zn99 -0.98 8.28 14.38; Zn102 -2.79 5.39 14.37; O107 -3.79 9.87 14.49; O110 -5.52 7.21 14.21; Zn114 0.48 5.47 15.28; Zn115 -4.87 8.57 15.46; Zn118 -5.65 5.59 15.31; O123 -2.27 7.06 15.59; O128 -6.64 9.80 15.19; P129 -1.63 6.78 16.96; O130 -0.18 6.44 16.92; Cl131 -1.95 8.38 18.11; Cl132 -2.60 5.29 17.87; Cl133 -5.40 7.20 17.17"}, "run_times": ["search for a molecule's low forms with the learned potential OrbMol-v2 (5 atoms): 13 s on 8 vCPUs (AMD EPYC).", "search for the step's paths with the learned potential PET-MAD and D3(BJ) (133 atoms): 3,369 s on 16 vCPUs (Intel Xeon).", "r²SCAN+rVV10 relaxation, with the learned potential PET-MAD choosing the steps, 9 runs (128 to 133 atoms): 51 to 101 s each on 16 vCPUs (AMD EPYC, Intel Xeon).", "r²SCAN+rVV10 single point, with a search for lower electronic states, 13 runs (128 to 133 atoms): 62 to 289 s each on 16 vCPUs (AMD EPYC, Intel Xeon, Intel Xeon 6975P-C).", "r²SCAN+rVV10 relaxation of a molecule in the DFT code, with the learned potential PET-MAD choosing the steps (5 atoms): 35 s on 8 vCPUs (Intel Xeon).", "r²SCAN+rVV10 single point of a molecule in the DFT code, with a search for lower electronic states, 2 runs (5 atoms): 24 to 41 s each on 8 vCPUs (AMD EPYC, Intel Xeon).", "r²SCAN+rVV10 search for saddles and their ends in the DFT code, with the learned potential PET-MAD choosing the steps (133 atoms): 651 s on 16 vCPUs (AMD EPYC).", "search for the lowest product with the learned potential PET-MAD and D3(BJ) (133 atoms): 324 s on 16 vCPUs (AMD EPYC).", "rev-vdW-DF2 single point of a molecule in the DFT code, with a search for lower electronic states (5 atoms): 26 s on 8 vCPUs (Intel Xeon).", "RPBE single point of a molecule in the DFT code, with a search for lower electronic states (5 atoms): 32 s on 8 vCPUs (Intel Xeon).", "HSE06-D3(BJ) single point of a molecule in the DFT code, with a search for lower electronic states (5 atoms): 28 s on 8 vCPUs (Intel Xeon).", "ωB97M-V single point of a molecule in the DFT code, with a search for lower electronic states (5 atoms): 94 s on 8 vCPUs (Intel Xeon).", "rev-vdW-DF2 single point, with a search for lower electronic states (128 atoms): 66 s on 16 vCPUs (AMD EPYC).", "RPBE single point, with a search for lower electronic states (128 atoms): 46 s on 16 vCPUs (AMD EPYC).", "HSE06-D3(BJ) single point, with a search for lower electronic states (128 atoms): 14 s on one H100.", "ωB97M-V single point, with a search for lower electronic states (128 atoms): 30 s on one H100.", "rev-vdW-DF2 single points on 3 structures in the DFT code, with a search for lower electronic states (133 atoms): 229 s on 16 vCPUs (Intel Xeon).", "RPBE single points on 3 structures in the DFT code, with a search for lower electronic states (133 atoms): 296 s on 16 vCPUs (Intel Xeon).", "HSE06-D3(BJ) single points on 3 structures in the DFT code, with a search for lower electronic states (133 atoms): 45 s on one H100.", "ωB97M-V single points on 3 structures in the DFT code, with a search for lower electronic states (133 atoms): 83 s on one H100.", "r²SCAN+rVV10 single points on 3 structures in the DFT code, with a search for lower electronic states (133 atoms): 550 s on 16 vCPUs (AMD EPYC).", "r²SCAN+rVV10 force constants by finite differences in the DFT code, 4 runs (128 to 133 atoms): 401 to 1,014 s each on 16 vCPUs (AMD EPYC).", "r²SCAN+rVV10 force constants by finite differences in the DFT code (5 atoms): 299 s on 8 vCPUs (Intel Xeon)."]}